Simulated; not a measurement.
{"formula": "Sr8AgIn2", "space_group": "C2/m", "property": "electric field gradients and quadrupole couplings", "method": {"name": "r²SCAN", "program": "dft", "known_error": "In our tests on 74 crystals, 83 quadrupole couplings of various elements lay typically 10% from the measured ones, and within 25% four times in five, though small ones can be far off."}, "notes": ["The gradients are for atoms at rest. Vzz is the tensor's principal value of largest size. A coupling is the size of eQVzz/h, for the isotope's tabulated quadrupole moment Q (Stone, IAEA, INDC(NDS)-0833, 2021). A site's number counts its element's sites in the structure's order.", "Spin–orbit coupling is left out, which can move the gradients at and beside In. In our tests it moved some heavy elements' by next to nothing, and Bi's in Bi₂Se₃ by over half."], "caution": "Some of these results are doubtful; see the notes after them.", "values": {"sites": {"Sr1": {"Vzz_1e21_V_per_m2": 3.77, "asymmetry": 0.61, "isotope": "87Sr", "quadrupole_coupling_size_MHz": 27.8, "highest_NQR_line_MHz": 4.49}, "Sr2": {"Vzz_1e21_V_per_m2": -1.38, "asymmetry": 0.5, "isotope": "87Sr", "quadrupole_coupling_size_MHz": 10.2, "highest_NQR_line_MHz": 1.66}, "Sr3": {"Vzz_1e21_V_per_m2": 1.49, "asymmetry": 0.47, "isotope": "87Sr", "quadrupole_coupling_size_MHz": 11.0, "highest_NQR_line_MHz": 1.8}, "Sr4": {"Vzz_1e21_V_per_m2": -3.44, "asymmetry": 0.76, "isotope": "87Sr", "quadrupole_coupling_size_MHz": 25.4, "highest_NQR_line_MHz": 4.02}, "Ag": {"Vzz_1e21_V_per_m2": -2.23, "asymmetry": 0.93}, "In": {"Vzz_1e21_V_per_m2": -8.31, "asymmetry": 0.53, "Vzz_axis": "along b", "isotope": "115In", "quadrupole_coupling_size_MHz": 155, "highest_NQR_line_MHz": 25.3}}}, "structure": {"cell": {"a": 20.554, "b": 5.747, "c": 7.974, "beta": 107.82}, "sites": [["Sr", "4i", 0.0971, 0, 0.4406], ["Sr", "4i", 0.1625, 0, 0.9589], ["Sr", "4i", 0.2931, 0, 0.6941], ["Sr", "4i", 0.4707, 0, 0.209], ["Ag", "2a", 0, 0, 0], ["In", "4i", 0.3167, 0, 0.2921]], "relaxed_in": "r²SCAN", "starting_structure": "a calculated one from the Alexandria database"}, "ground_state": {"method": "r²SCAN", "program": "dft", "energy_above_hull_meV_per_atom": 34, "magnetic_order": "none"}, "notes_on_the_results": {"notes": ["By Löwdin's projections, In's p orbital along the axis of Vzz holds 0.98 electrons, and the two across it 0.88 each on average. These counts move charge from anions to cations, so they compare only between sites with like neighbours, and to about 0.03 electron. In our tests an imbalance of under 0.2 electron followed the gradient poorly.", "At Sr1, Sr2, Sr3, Sr4 and Ag, a coarser mesh of k-points may change the gradient by up to a quarter, or by 0.04 × 10²¹ V/m² where it is small.", "Where the asymmetry is near 1, Vzz's sign and axis say little."]}, "run_times": {"this_property": ["r²SCAN single point with electric field gradients, 2 runs (11 atoms): 14 s (200 k-points) and 27 s (450 k-points) on 16 vCPUs (AMD EPYC).", "r²SCAN single point (11 atoms, 200 k-points): 19 s on 16 vCPUs (AMD EPYC).", "Together these used 16 vCPU-minutes."]}}